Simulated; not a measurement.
{"formula": "CuMg3O4", "space_group": "Cmmm", "property": "pair of antisites", "of": {"defect": "Cu and Mg on each other's sites", "charge": 0}, "method": {"name": "r²SCAN supercell, relaxed in a fixed cell", "program": "dft", "known_error": "It wasn't checked against measurement; in our tests larger cells changed it by up to 0.52 eV, and may change it by more where the two atoms aren't neighbours or leave their sites."}, "notes": ["Two nearby atoms of unlike elements, from among Cu and Mg, were exchanged in an antiferromagnetic supercell of 96 atoms that repeats every 10.2 Å, and all atoms were relaxed in the fixed cell.", "Only the neutral defect was calculated, though in a crystal with a gap a charged one may cost less.", "An element's sites are numbered in the order in which the structure lists them.", "The remaining notes are on the crystal's structure and ground state.", "r²SCAN can choose the wrong magnetic order, or give one to a crystal that really has none."], "caution": "The crystal's structure or ground state is in some doubt; see the notes after the results.", "values": {"energy_to_exchange_two_nearby_atoms_eV": -0.45}, "structure": {"cell": {"a": 6.068, "b": 8.168, "c": 3.023}, "sites": [["Cu", "2a", 0, 0, 0], ["Mg", "2b", 0.5, 0, 0], ["Mg", "4f", 0.25, 0.25, 0.5], ["O", "4h", 0.267, 0, 0.5], ["O", "4i", 0, 0.2416, 0]], "relaxed_in": "r²SCAN", "starting_structure": "a calculated one from the Alexandria database"}, "ground_state": {"method": "r²SCAN", "program": "dft", "energy_above_hull_meV_per_atom": 64, "magnetic_order": "antiferromagnetic"}, "notes_on_the_results": {"notes": ["The cheapest pair is Cu–Mg1 (3.03 Å), whose exchange takes −0.45 eV. Since that is below zero, the crystal is lower with some atoms exchanged than in this order.", "The mean distance to the atoms that were nearest to each site goes from 1.97 to 2.03 Å with Mg on Cu's site (2 O) and from 2.08 to 2.08 Å with Cu on Mg1's site (6 O, which end at 2.01 to 2.21 Å).", "The exchanged atoms' moments: Cu +0.6 μB, against −0.7 on its own site. Each is counted in a sphere whose size follows the atom's shortest bond, so part of a change can come from that. It has a net moment of 2.00 μB. The crystal's gap in r²SCAN is 0.42 eV, and the swap leaves no level deep in it, and no free electrons or holes.", "A learned potential (PET-OMat) gave DFT its first guesses, and found no other low minimum by pushing the atoms around this pair, leaving aside any in which it goes back. Also relaxed: Cu–Mg2 (2.96 Å), 0.47 eV higher.", "The remaining notes are on the crystal's structure and ground state.", "Another structure of this formula, one from the Materials Project in space group Pm-3m, lies 33 meV per atom below the crystal.", "Without a U, the gap in r²SCAN of a compound with moments on an open d shell can be several times too narrow."]}, "run_times": {"this_property": ["The learned potential PET-OMat, relaxations of a supercell with an antisite pair (96 atoms, 2 defect positions): 35 s on 16 vCPUs (AMD EPYC).", "r²SCAN relaxation in a fixed cell, 5 runs (96 atoms, 16 k-points, spin-polarised): from 93 s (5 steps) to 4.4 min (6 steps) on 16 vCPUs (Intel Xeon), summing to 12 min.", "r²SCAN single point, 4 runs (spin-polarised): from 14 s (16 atoms, 270 k-points) to 1.9 min (96 atoms, 45 k-points) on 16 vCPUs, summing to 4.6 min.", "r²SCAN single point (16 atoms, 96 k-points, spin-polarised): 18 s on 4 vCPUs (Intel Xeon).", "Together these used 4.6 vCPU-hours.", "Its runs, timed or not, include those on the perfect crystal."]}}